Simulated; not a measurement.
{"formula": "ReSi2O3(PO4)3", "space_group": "P-1", "property": "orbital make-up of the electronic states", "method": {"name": "r²SCAN, with Löwdin's projections of the states", "program": "our DFT code", "known_error": "In our tests on 61 crystals, our DFT code and VASP agreed within 0.05 eV on a centre and 1 point on a share nine times in ten, but another choice of orbitals often changes a share by 10 to 60% of itself, and typically moves a centre by 0.1 eV, or by 0.3 for an early metal's d and 0.7 for a metal's p."}, "notes": ["Our DFT code projects the states on free atoms' orbitals, made orthogonal by Löwdin's method, and our own script averages over energy, so counts and shares are approximate.", "A shell's centre is the mean energy of the middle 80% of its filled states, over all its element's atoms, and its marks are the means around their 10% and 90% points. Its count includes its share of the bonds, so a formally empty shell has one too.", "What a shell has below the lowest energy that is counted, as in the 2s bands of N, O and F, is left out, so its count can be short.", "Energies are from the valence-band top, and states are counted down to −12 eV. A shell may have gaps between its marks, so its centre is a mean and needn't be a level. Weight in a distant band can pull a mark far out, and the centre too.", "The shares of the highest filled and the lowest empty state are means over any states that are degenerate with them. Those within 0.3 eV can differ, since a flatter band nearby can outweigh that state.", "The rest of the states lies in shells that aren't named, such as most elements' outer s, or in no orbital, as between the atoms. Most metals' empty p shells aren't projected on, so their neighbours' counts and shares take in part of that weight.", "These states are calculated without spin–orbit coupling, which would split Re 5d.", "The remaining notes are on the crystal's structure and ground state.", "The gap in r²SCAN is typically 20 to 30% too narrow, by our tests."], "values": {"filled_shells": {"Re 5d": {"electrons_per_atom": 3.8, "centre_eV": -4.89, "lower_mark_eV": -7.1, "upper_mark_eV": -3.2}, "Si 3p": {"electrons_per_atom": 0.9, "centre_eV": -6.74, "lower_mark_eV": -9.2, "upper_mark_eV": -3.2}, "P 3p": {"electrons_per_atom": 1.1, "centre_eV": -5.85, "lower_mark_eV": -8.5, "upper_mark_eV": -2.4}, "O 2p": {"electrons_per_atom": 5.0, "centre_eV": -3.22, "lower_mark_eV": -7.7, "upper_mark_eV": -0.7}}, "shares_within_0.3_eV_of_the_valence_band_top_percent": {"O 2p": 98, "the rest": 1}, "shares_within_0.3_eV_of_the_conduction_band_bottom_percent": {"Re 5d": 54, "O 2p": 42, "P 3p": 1, "the rest": 3}, "shares_of_the_highest_filled_state_percent": {"O 2p": 99, "the rest": 1}, "shares_of_the_lowest_empty_state_percent": {"Re 5d": 54, "O 2p": 41, "P 3p": 1, "the rest": 4}}, "structure": {"cell": {"a": 7.896, "b": 7.896, "c": 10.906, "alpha": 73.05, "beta": 84.97, "gamma": 60.1}, "sites": [["Re", "2i", 0.2294, 0.9707, 0.9245], ["Si", "2i", 0.1615, 0.179, 0.4735], ["Si", "2i", 0.4841, 0.5685, 0.3472], ["P", "2i", 0.0847, 0.6218, 0.3272], ["P", "2i", 0.1646, 0.8175, 0.674], ["P", "2i", 0.4768, 0.0685, 0.6715], ["O", "1a", 0, 0, 0], ["O", "1h", 0.5, 0.5, 0.5], ["O", "2i", 0.0283, 0.1432, 0.3748], ["O", "2i", 0.0391, 0.7362, 0.4285], ["O", "2i", 0.0439, 0.2517, 0.7953], ["O", "2i", 0.0749, 0.4279, 0.3772], ["O", "2i", 0.1374, 0.8744, 0.7973], ["O", "2i", 0.2561, 0.9219, 0.572], ["O", "2i", 0.2798, 0.0983, 0.0021], ["O", "2i", 0.3009, 0.5665, 0.2933], ["O", "2i", 0.3029, 0.2157, 0.5735], ["O", "2i", 0.3164, 0.5824, 0.7061], ["O", "2i", 0.3596, 0.097, 0.3767], ["O", "2i", 0.3773, 0.726, 0.009], ["O", "2i", 0.4221, 0.9636, 0.7968], ["O", "2i", 0.4506, 0.7988, 0.2925]], "relaxed_in": "r²SCAN", "starting_structure": "a calculated one from the Materials Project"}, "ground_state": {"method": "r²SCAN", "program": "our DFT code", "energy_above_hull_meV_per_atom": 0, "magnetic_order": "none"}, "run_times": {"this_property": ["Our DFT code, r²SCAN single point with density of states (42 atoms, 48 k-points, 432-point k-mesh for the density of states): 2.8 min on 16 vCPUs (AMD EPYC)."]}}